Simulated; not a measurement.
{"formula": "Ag2Zn(CO3)2", "space_group": "R-3", "property": "refractive index and optical absorption", "method": {"name": "r²SCAN by independent particles, moved to HSE06's gap, without excitons, local fields, phonons or spin–orbit coupling", "program": "dft", "known_error": "In our tests on 54 crystals with direct gaps over 1.2 eV, it missed the refractive index measured below the gap by 3% on average, while Abbe numbers were about a quarter too high, and absorption near the edge was often only half the measured."}, "notes": ["Local fields, which are strong in a molecule or a molecular ion, would lower the index most along its bonds, and can halve the birefringence, though they hardly changed a carbonate's.", "The onsets share the error of HSE06's gap. In our tests on 80 compounds of Cu or Ag, HSE06 missed the measured gap by 0.35 eV on average, and was usually too narrow.", "The remaining notes are on the crystal's structure and ground state.", "r²SCAN puts Cu's and Ag's filled d levels too high, so such a compound's gap is typically 0.8 to 1.5 eV too narrow, and can close."], "structure": {"cell": {"a": 4.954, "c": 17.21}, "sites": [["Ag", "6c", 0, 0, 0.1937], ["Zn", "3a", 0, 0, 0], ["C", "6c", 0, 0, 0.4036], ["O", "18f", 0.0585, 0.2842, 0.5949]], "relaxed_in": "r²SCAN", "starting_structure": "a calculated one, made by putting other elements into a structure from the Materials Project or the Crystallography Open Database and relaxing it with the learned potential PET-OMat"}, "values": {"refractive_index_at_long_wavelengths": 1.85, "electronic_permittivity": 3.43, "refractive_index_at_589_nm": 1.88, "refractive_index_at_589_nm_by_polarisation": {"across c": 1.95, "along c": 1.74}, "birefringence_at_long_wavelengths": 0.194, "birefringence_at_589_nm": 0.209, "abbe_number": 38, "onset_of_direct_absorption_at_1_per_μm_eV": 3.81, "onset_above_band_gap_eV": 0.68, "onset_of_direct_absorption_at_10_per_μm_eV": 5.68, "direct_absorption_at_589_nm_per_μm": 0, "efficiency_of_an_ideal_solar_cell_0.5_μm_thick_by_direct_absorption_percent": 0.3}, "ground_state": {"method": "r²SCAN", "program": "dft", "energy_above_hull_meV_per_atom": 35, "magnetic_order": "none"}, "notes_on_the_results": {"notes": ["Every transition is moved up by 1.34 eV, which makes the least direct gap 3.56 eV, as in HSE06. The band gap in HSE06 is 3.13 eV, and without phonons nothing is absorbed between the two.", "The transition across r²SCAN's least direct gap, at Γ, is weak: its Kane energy 2|p|²/m is 0.01 eV, as a mean over polarisations (0.02 across c and 0.00 along c). That is summed over the 2 transitions within about 0.03 eV of the lowest. The first transition at that point whose mean Kane energy is 1 eV or more lies 2.26 eV higher.", "Some polarisation reaches 1 per μm at 3.78 eV, and at 4.80 eV all of them do, a spread of 1.02 eV. By axis, it is first reached at 3.78 eV across c and 4.80 eV along c. In between, the strongest absorption falls back to 1.3 per μm, at 4.05 eV.", "Up to 11 eV, the mean ε₂, smoothed, has peaks of 3.2 at 7.3 eV, 3.3 at 8.3 eV and 3.3 at 9.2 eV.", "Sunlight (AM1.5G) offers 1.2 mA/cm² above the band gap of 3.13 eV, of which a film 500 nm thick on a mirror, with no reflection at its front, absorbs 0.1 by direct transitions. With only the radiative loss of a perfect absorber with that gap, a film's efficiency would be 0.3%. With so indirect a gap a real film also absorbs with a phonon's help, as silicon does, and could be far more efficient."]}, "run_times": {"this_property": ["HSE06 single point with band energies (11 atoms, 81 k-points, bands at 3 k-points): 19 s on 16 vCPUs (AMD EPYC).", "r²SCAN single point with independent-particle optics, 2 runs (11 atoms, 196 k-points): 10 s (1 k-point for the optics, 16 empty bands) and 2.6 min (30 empty bands) on 4 vCPUs (AMD EPYC).", "Together these used 16 vCPU-minutes."]}}